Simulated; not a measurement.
{"property": "capture of carriers at a defect's level", "host": "bixbyite In₂O₃", "formula": "In2O3", "space_group": "Ia-3", "defect": "Zn on a site of In next to Zr on a site of In", "symbol": "Zn_In–Zr_In", "level": "(+1/0)", "lies_on": "site 2 of In's 2 kinds (6 O at a mean 2.19 Å in the crystal) and site 2 of In's 2 kinds (6 O at a mean 2.19 Å in the crystal)", "method": "Every value is calculated by DFT, and not measured, in our plane-wave PAW DFT code. Each is under its method's name: the screened hybrid HSE06; DD-r²SCAN, which is r²SCAN with a share of 1/ε∞ = 0.232 of unscreened exact exchange; the middle-range hybrid HISS; or plain r²SCAN, whose gap is too narrow. The cell has 160 sites, on r²SCAN's lattice, with one mean-value k-point and smooth cutoffs centred on 510 eV (HSE06 and HISS) and 540 eV (DD-r²SCAN and r²SCAN). Each charge's start came from a search of many sites, shapes and spins in r²SCAN and HSE06, on an earlier build. HSE06 relaxed those starts. To find two states that a downhill path joins, one charge's structure is then given the other charge and relaxed. Each method relaxed both states at those spins, and followed each along the line through the minima, with closed shells kept unpolarised. Lower electronic states were searched for at both minima's structures, and not at the other points. The points take a looser SCF tolerance than the default, which moved a test's energy by under 0.2 meV. Where the carrier leaves its orbital on the defect, the difference of the two curves is extended as a straight line. Levels have Kumagai and Oba's correction (Phys. Rev. B 89, 195205), and count from that method's own band edges. The ions beyond the cell are added, as a second vibration that a point charge displaces, to the relaxation energies, Huang–Rhys factors, light, barriers and cross-sections. Cross-sections follow Alkauskas, Yan and Van de Walle (Phys. Rev. B 90, 075202), on each method's anharmonic curves. All take HSE06's electron–phonon coupling with the bands within 26 meV of the edge, uncorrected for the cell's charge, and a point charge's Sommerfeld factor at HSE06's harmonic mean mass. That analysis is by our own code. There is no spin–orbit coupling, dispersion term, vibrational entropy or narrowing of the gap by vibrations.", "lab_check": {"result": "This kind missed most of the marks that were set before it was compared with measurements. Only its levels passed. The figures are HSE06's, mostly for Si, Ge and GaN, and no gate oxide or silicon nitride was checked.", "levels": "Passed in HSE06 and DD-r²SCAN, and missed in the other two. 55 of 57 were found, and missed by 0.13 eV on average (10% of the gap), and by up to 0.67. DD-r²SCAN's missed by 0.13, HISS's by 0.18 and r²SCAN's by 0.28. Differences within a host missed by 0.14 eV, which is 90% of their mean size, though those over 0.2 eV had the right sign in 93% of pairs. The only three in oxides (Ga₂O₃ and ZnO) were all about 0.4 eV too shallow (34 to 71% of their depth). HSE06's gaps of GaN and AlN are 8% too narrow, and the other hybrids' 5 to 16% too wide. Oxides' gaps may be further off.", "relaxation_energies": "Missed. 20 were too large by 0.17 eV on average (53% of the measured mean), as an offset and not a factor, and the other hybrids' were larger still. In GaN about 0.07 eV of that comes from how the measured ones are defined. Changes within a host were good to 28%, and those over 0.1 eV had the right sign in 96% of pairs. Ten phonon energies were 37% too low, largely as they leave out the ions beyond the cell.", "light": "Missed. All 16 energies were too low, by 0.45 eV on average (17%; DD-r²SCAN's missed by 12% and HISS's by 11%) and by up to 1.3 in ZnO, though changes over 0.2 eV within a host all had the right sign. Ten widths in GaN were within 11% on average, but their order was unreliable.", "cross_sections": "Missed badly. 30 of 44 got a value. The 16 that release under three times their relaxation energy were off by a median factor of 10, and by up to 10⁵. The other 14 were off by a median factor of about 6,000, and by up to 10¹⁰ or more, nearly all too low, as were all 7 at attractive centres.", "barriers": "Missed. The cross-sections' own had a value for only 11, which missed by 0.02 eV on average, or as much as their size. Of the 16 classical barriers on the curves, 8 were under 0.1 eV, and the rest were 0.12 to 2.3 eV. So a high barrier or a small cross-section here doesn't show that the real capture is slow."}, "known_error": "A random sample, of 69 levels of 25 defects, was repeated in HSE06 in a cell about twice as large, at one k-point. In gaps over 2 eV the levels moved by 0.3% of the gap on average, the relaxation energies by 1.5% of their mean and the barriers by 5% of theirs. In narrower gaps those were 1.3%, 7% and 27%, the last mostly in a few cases. Cross-sections typically moved under twofold, but at worst by over 10⁵ (in Ge). By the later, fuller set of those repeats, about one in nine distances between the minima, and one in seven Huang–Rhys factors, moved by 10% or more. Searching 26 crossings in all coordinates changed their barriers by about 20% of their mean, and lowered 5 by over 0.1 eV. In a small cell, VASP's HSE06 repeated 172 sums of the two relaxation energies to 0.3% of their mean in the wider gaps, and to 0.5% in the narrower. In one more it ended in another electronic state, and was 55% higher. A barrier that rests on an extended curve is rough. Searching 61 defects again, with three times the random moves, found a lower state at 7 of their 183 stable charges (4%).", "definitions": "Q is the mass-weighted distance along the straight line from the higher charge's minimum (x = 0) to the lower's (x = 1). A charge's relaxation energy is its energy at the other's structure above its own minimum. Its phonon energy is from the cell's curvature along Q about that minimum, and its Huang–Rhys factor counts the phonons in its relaxation. A barrier on the curves is the least classical energy at which the two states meet, with the carrier at its band's edge. Tunnelling or a crossing off the line can make a real activation energy far lower, and a repulsive centre's field adds to it. Marcus's is (released − λ)²/4λ, for the mean relaxation energy λ, where the two are within twofold. A capture is inverted if it releases more than the final charge's relaxation energy. Light's energies are vertical ones, between the level and that band's edge. They're given where they lie in the gap and both charges keep the carrier on the defect, and don't show that it glows. A width is at half height, for a Gaussian. It takes one vibration along the line for all those in the cell, and so is narrower than they would give wherever soft and stiff ones both take part. A cross-section is for direct capture by many phonons alone, into one final structure, and is the coefficient over √(3kT/m), with the density-of-states mass. It leaves out capture through excited or hydrogen-like states, other vibrations, Auger capture and light, so a real one can be far larger. The carrier is taken to be in its band, though many oxides trap holes by themselves. A host's atom between the sites, with an empty site beside it, has sometimes just swung aside by about 1 Å, with its bonds whole. A small v is a vacancy.", "notes_with_values_in_HSE06_unless_they_name_another_method": ["In this host HSE06 traps a hole with no defect, about 0.12 eV from its band's edge. So a defect binds one only by as much as its level is deeper than that.", "Some of these results are doubtful; see the notes after them."], "band_gap_eV": {"HSE06": 2.6, "DD-r²SCAN": 3.52, "HISS": 3.55, "r²SCAN": 1.67}, "level_above_valence_band_eV": {"HSE06": 0.63, "DD-r²SCAN": 1.18, "HISS": 1.13, "r²SCAN": 0.11}, "distance_between_the_minima_u½Å": {"HSE06": 3.32, "DD-r²SCAN": 3.49, "HISS": 3.61, "r²SCAN": 1.25}, "longest_move_of_an_atom_Å": {"HSE06": 0.27, "DD-r²SCAN": 0.28, "HISS": 0.28, "r²SCAN": 0.06}, "part_of_each_relaxation_energy_from_ions_beyond_the_cell_eV": 0.22, "states": [{"charge": 1, "net_spin_μB": 1, "structure_in_HSE06": "One Zn lies on a 6-fold site of In, with 5 O at 2.05 to 2.18 Å. One Zr lies on a 6-fold site of In, with 6 O at 2.06 to 2.19 Å. Those two atoms are 3.69 Å apart.", "relaxation_is_a_rough_one_from_an_extended_curve_in": "HSE06 and r²SCAN", "relaxation_energy_eV": {"HSE06": 0.86, "DD-r²SCAN": 1.01, "HISS": 1.2, "r²SCAN": 0.4}, "phonon_energy_meV": {"HSE06": 25, "DD-r²SCAN": 26, "HISS": 27, "r²SCAN": 31}, "Huang_Rhys_factor": {"HSE06": 29.0, "DD-r²SCAN": 33.0, "HISS": 39.0, "r²SCAN": 8.9}}, {"charge": 0, "net_spin_μB": 0, "structure_in_HSE06": "One Zn lies on a 6-fold site of In, with 6 O at 2.08 to 2.23 Å. One Zr lies on a 6-fold site of In, with 6 O at 2.05 to 2.20 Å. Those two atoms are 3.84 Å apart.", "relaxation_energy_eV": {"HSE06": 1.18, "DD-r²SCAN": 1.28, "HISS": 1.36, "r²SCAN": 0.47}, "phonon_energy_meV": {"HSE06": 29, "DD-r²SCAN": 29, "HISS": 29, "r²SCAN": 36}, "Huang_Rhys_factor": {"HSE06": 36.0, "DD-r²SCAN": 39.0, "HISS": 42.0, "r²SCAN": 10.0}}], "electron_capture": {"reaction": "Zn_In–Zr_In(+1) + e⁻ → Zn_In–Zr_In(0)", "centre": "attractive", "energy_released_eV": {"HSE06": 1.98, "DD-r²SCAN": 2.34, "HISS": 2.42, "r²SCAN": 1.56}, "Marcus's_barrier_eV": {"HSE06": 0.22, "DD-r²SCAN": 0.31, "HISS": 0.25, "r²SCAN": 0.74}, "emitted_light_eV": {"HSE06": 0.79, "DD-r²SCAN": 1.07, "HISS": 1.06, "r²SCAN": 1.09}, "its_width_at_0_K_eV": {"HSE06": 0.48, "DD-r²SCAN": 0.48, "HISS": 0.49, "r²SCAN": 0.38}, "absorbed_light_that_frees_the_carrier_eV": {"DD-r²SCAN": 3.35}, "doubts_on_the_cross_section": "An attractive centre often captures much faster through its hydrogen-like states.", "direct_multiphonon_cross_section_at_300_K_cm²": {"HSE06": 2.3e-17, "DD-r²SCAN": 1.6e-18, "HISS": 2e-18}, "its_range_among_the_hybrids_in_decades": 1.2, "in_HSE06": {"coupling_eV_per_u½Å": 0.013, "coupling_taken_at": "Zn_In–Zr_In(+1)", "Sommerfeld_factor_at_300_K": 7.3, "coefficient_at_300_K_cm³_per_s": 5.8e-10, "cross_section_cm²": {"150 K": 9.1e-18, "450 K": 4.3e-17}, "its_activation_energy_near_300_K_eV": 0.04}}, "hole_capture": {"reaction": "Zn_In–Zr_In(0) + h⁺ → Zn_In–Zr_In(+1)", "centre": "neutral", "energy_released_eV": {"HSE06": 0.63, "DD-r²SCAN": 1.18, "HISS": 1.13, "r²SCAN": 0.11}, "barrier_rests_on_an_extended_curve_in": "HSE06, DD-r²SCAN and r²SCAN", "barrier_on_the_curves_eV": {"HSE06": 0.02, "DD-r²SCAN": 0.0, "HISS": 0.0, "r²SCAN": 0.05}, "Marcus's_barrier_eV": {"HSE06": 0.04, "DD-r²SCAN": 0.0, "HISS": 0.0, "r²SCAN": 0.06}, "emitted_light_eV": {"DD-r²SCAN": 0.17}, "absorbed_light_that_frees_the_carrier_eV": {"HSE06": 1.81, "DD-r²SCAN": 2.45, "HISS": 2.49, "r²SCAN": 0.58}, "direct_multiphonon_cross_section_at_300_K_cm²": {"HSE06": 2.6e-15, "DD-r²SCAN": 5.6e-15, "HISS": 6.3e-15}, "its_range_among_the_hybrids_in_decades": 0.4, "in_HSE06": {"coupling_eV_per_u½Å": 0.0085, "coupling_taken_at": "Zn_In–Zr_In(+1)", "Sommerfeld_factor_at_300_K": 1.0, "coefficient_at_300_K_cm³_per_s": 1.4e-08, "cross_section_cm²": {"150 K": 3.6e-15, "450 K": 2.2e-15}, "its_activation_energy_near_300_K_eV": -0.01}}, "agreement_between_methods": {"the_level_lies": {"in the gap's lower half": "HSE06, DD-r²SCAN, HISS and r²SCAN"}, "the_lower_barrier_on_the_curves_is": {"the hole's": "HSE06, DD-r²SCAN, HISS and r²SCAN"}, "the_electron's_capture_is": {"inverted": "HSE06, DD-r²SCAN, HISS and r²SCAN"}, "the_hole's_capture_is": {"not inverted": "HSE06, HISS and r²SCAN", "inverted": "DD-r²SCAN"}, "range_of_λ_among_the_hybrids_as_percent_of_its_mean": 22}, "atoms_in_HSE06": {"orbital_that_takes_the_carrier": "By Löwdin's projections at x = 0.5 and one k-point, which can make like atoms differ, it has 64% on O11 (mostly p), 7% on O13 (mostly p) and 6% on O2 (mostly p), and 2% on the half of the atoms that is furthest from the defect.", "bonds_and_near_distances_that_change_most_Å_from_+1_to_0": ["O11–Zn1 2.676 → 2.210", "O1–Zn1 2.047 → 2.230", "O11–In1 2.271 → 2.147", "In2–O11 2.258 → 2.159", "In3–O14 2.185 → 2.269", "In2–O12 2.163 → 2.227"], "columns": "atom | place at x = 0, in Å from the defect's middle | move to x = 1, in Å | moments at x = 0 and 1, in μB | Bader charges likewise", "nearest_atoms": ["Zn1 | 0.14 1.38 1.21 | 0.10 0.12 0.13 | 0.01 0.00 | 1.37 1.38", "Zr1 | -0.14 -1.38 -1.21 | 0.00 0.01 0.02 | 0.00 0.00 | 2.71 2.70", "O1 | -0.86 -0.14 0.27 | 0.01 0.01 0.01 | 0.00 0.00 | -1.33 -1.33", "O2 | 1.32 0.09 2.29 | -0.02 -0.11 -0.02 | 0.04 0.00 | -1.29 -1.30", "O3 | 1.38 -2.29 -0.14 | 0.00 -0.02 -0.01 | 0.00 0.00 | -1.35 -1.35", "O4 | 1.38 -0.47 -2.29 | 0.00 0.00 0.00 | 0.00 0.00 | -1.35 -1.35", "O5 | -0.85 -2.67 -2.72 | 0.00 0.00 0.01 | 0.00 0.00 | -1.34 -1.35", "O6 | -1.00 2.66 -0.10 | 0.02 0.02 0.02 | 0.00 0.00 | -1.30 -1.31", "O7 | 1.75 2.26 0.06 | 0.04 0.02 -0.09 | 0.02 0.00 | -1.29 -1.31", "O8 | -1.24 2.25 2.65 | -0.10 0.02 0.02 | 0.02 0.00 | -1.29 -1.31", "O9 | -1.33 0.02 -2.40 | 0.00 0.01 0.00 | 0.00 0.00 | -1.35 -1.35", "O10 | -1.32 -2.81 -0.04 | 0.00 0.00 0.00 | 0.00 0.00 | -1.35 -1.35", "O11 | 1.53 2.86 2.96 | -0.11 -0.13 -0.21 | 0.79 0.00 | -0.82 -1.31", "In1 | 2.80 3.68 1.26 | -0.07 -0.01 0.06 | 0.01 0.00 | 1.98 1.98", "In2 | 2.81 1.10 3.54 | -0.10 0.08 -0.05 | 0.00 0.00 | 1.98 1.97", "In3 | -0.23 3.71 3.89 | 0.11 -0.04 -0.05 | 0.00 0.00 | 1.98 1.97", "O12 | 4.11 -0.43 2.73 | -0.02 0.03 0.01 | 0.00 0.00 | -1.31 -1.32", "O13 | 1.41 4.63 4.93 | 0.00 0.04 0.05 | 0.08 0.00 | -1.28 -1.31", "O14 | -1.37 5.15 5.08 | 0.02 -0.02 -0.02 | 0.00 0.00 | -1.31 -1.31"]}, "curves_in_HSE06": {"columns": "x | Q in u½Å | the cell's energy in eV above its own minimum, of Zn_In–Zr_In(+1) | of Zn_In–Zr_In(0). Brackets mark a point that the curve leaves out, as one charge's electrons are changing their state there or before it, and a dash one that wasn't obtained.", "points": ["-1.62 | -5.40 | 2.613 | (6.059)", "-1.21 | -4.03 | 1.410 | 4.447", "-0.81 | -2.70 | 0.613 | 3.031", "-0.43 | -1.42 | 0.162 | 1.905", "0.00 | 0.00 | 0.000 | 0.962", "0.25 | 0.83 | 0.050 | 0.553", "0.50 | 1.66 | 0.185 | 0.253", "0.75 | 2.49 | 0.375 | 0.066", "1.00 | 3.32 | (0.565) | 0.000", "1.37 | 4.55 | (0.784) | 0.165", "1.69 | 5.62 | (1.294) | 0.646", "1.98 | 6.57 | – | 1.464", "2.23 | 7.41 | – | 2.685"]}, "host_crystal": {"primitive_cell_Å": ["5.0785 5.0785 5.0785", "5.0785 -5.0785 -5.0785", "-5.0785 5.0785 -5.0785"], "supercell_matrix": [[-1, 1, 0], [-1, -1, -2], [-1, -2, -1]], "nearest_image_Å": 14.4, "means_over_directions_in_r²SCAN": {"optical_permittivity": 4.31, "static_permittivity": 10.5, "mean_longitudinal_optical_phonon_meV": 70}, "masses_of_one_band_and_valley_in_HSE06": {"electron": {"density_of_states": 0.22, "harmonic_mean": 0.22}, "hole": {"density_of_states": 5.0, "harmonic_mean": 4.4}}}, "notes_on_the_results": {"notes_with_values_in_HSE06_unless_they_name_another_method": ["This Zn_In–Zr_In(0) lies 0.11 eV above the lowest that was found at that charge, which lies on site 1 of In's 2 kinds (6 O at a mean 2.18 Å in the crystal) and site 2 of In's 2 kinds (6 O at a mean 2.19 Å in the crystal). The level between the two charges' lowest states, which needs a change of site, is at 0.52 eV from the valence band's edge.", "In DD-r²SCAN the curves leave out one or more points at or between the minima, from where the energy or slope breaks from their trend, so barriers beyond that are less sure.", "In r²SCAN an atom ended over 0.25 Å from its start, so the values are for another structure than HSE06's."]}, "run_times": ["HSE06 relaxation and search for lower electronic states in our DFT code, 4 runs (160 atoms): 25 to 59 s each on one H100.", "HSE06 in our DFT code: both charges' relaxations, the points of both curves, and the searches for lower electronic states (160 atoms): 307 s on one H100.", "HSE06 relaxation of the perfect supercell, and band edges in the primitive cell, in our DFT code (160 atoms): 18 s on one H200.", "HSE06 electron–phonon couplings with the band edges in our DFT code (160 atoms): 247 s on one H100.", "DD-r²SCAN in our DFT code: both charges' relaxations, the points of both curves, and the searches for lower electronic states (160 atoms): 332 s on one H100.", "DD-r²SCAN relaxation of the perfect supercell, and band edges in the primitive cell, in our DFT code (160 atoms): 17 s on one H100.", "HISS in our DFT code: both charges' relaxations, the points of both curves, and the searches for lower electronic states (160 atoms): 290 s on one H100.", "HISS relaxation of the perfect supercell, and band edges in the primitive cell, in our DFT code (160 atoms): 38 s on one H200.", "r²SCAN in our DFT code: both charges' relaxations, the points of both curves, and the searches for lower electronic states (160 atoms): 1,075 s on 32 vCPUs (Intel Xeon 6975P-C).", "r²SCAN relaxation of the perfect supercell, and band edges in the primitive cell, in our DFT code (160 atoms): 28 s on 32 vCPUs (AMD EPYC)."]}